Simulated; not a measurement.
{"formula": "C13H11N7O3", "space_group": "P2/c", "property": "spin–orbit splittings at the band edges", "method": {"name": "r²SCAN with spin–orbit coupling", "program": "dft", "known_error": "In our tests on 11 semiconductors with no atom heavier than tellurium, r²SCAN's split-off energies were typically 5% under the measured ones (in Carrier and Wei, arXiv:cond-mat/0403409), while its gaps are usually too narrow, and its spin splittings have had only one test against measurement (Sakano et al., arXiv:1205.3005)."}, "notes": ["The bands, and so the gap, were made self-consistent with spin–orbit coupling, with no atom moved.", "The crystal has an inversion, which with time reversal keeps every level twofold, so no band's spins are split.", "Coordinates of k are in the reciprocal axes of the conventional cell."], "caution": "The crystal's structure or ground state is in some doubt; see the notes after the results.", "structure": {"cell": {"a": 4.511, "b": 6.756, "c": 22.581, "beta": 104.15}, "sites": [["C", "2e", 0, 0.2607, 0.25], ["C", "4g", 0.1426, 0.4276, 0.7108], ["C", "4g", 0.2004, 0.123, 0.4528], ["C", "4g", 0.2668, 0.0199, 0.9134], ["C", "4g", 0.2999, 0.3167, 0.449], ["C", "4g", 0.4349, 0.0374, 0.3725], ["C", "4g", 0.4662, 0.3599, 0.4065], ["H", "2e", 0, 0.8182, 0.25], ["H", "4g", 0.1857, 0.1703, 0.9143], ["H", "4g", 0.2442, 0.4299, 0.4785], ["H", "4g", 0.2522, 0.2966, 0.1839], ["H", "4g", 0.4515, 0.5084, 0.0988], ["H", "4g", 0.4965, 0.0687, 0.8416], ["O", "2e", 0, 0.08, 0.25], ["O", "4g", 0.2644, 0.3384, 0.6761], ["N", "2e", 0, 0.6667, 0.25], ["N", "4g", 0.0354, 0.0888, 0.4976], ["N", "4g", 0.1394, 0.3692, 0.2132], ["N", "4g", 0.4667, 0.2232, 0.131]], "relaxed_in": "r²SCAN+rVV10", "starting_structure": "a measured one from the Crystallography Open Database"}, "values": {"r²SCAN_gap_without_the_coupling_eV": 1.97, "r²SCAN_gap_with_the_coupling_eV": 1.97, "valence_top_at": "near k = (0.33, 0.5, −0.33)", "conduction_bottom_at": "zone-boundary point k = (0.5, 0.5, −1)", "valence_spin_splitting_meV": 0, "valence_spin_splitting_coefficient_α_eV_Å": 0, "conduction_spin_splitting_meV": 0, "conduction_spin_splitting_coefficient_α_eV_Å": 0}, "ground_state": {"method": "r²SCAN+rVV10", "program": "dft", "energy_above_hull_meV_per_atom": 212, "magnetic_order": "none"}, "notes_on_the_results": {"notes": ["Without the coupling, neither edge is a threefold level that lies clear of the other bands, so no split-off energy is given.", "The remaining notes are on the crystal's structure and ground state.", "Its volume ends 8% smaller than in the measured structure from which it began. The calculation leaves out thermal and zero-point expansion.", "In our tests on crystals of molecules, so narrow a gap in r²SCAN+rVV10 was typically 25 to 40% narrower than HSE06's, which may itself be too narrow."]}, "run_times": {"this_property": ["r²SCAN single point, 2 runs (68 atoms): 8 s (18 k-points) and 24 s (60 k-points) on 16 vCPUs.", "r²SCAN single point with band energies, 3 runs (68 atoms, 18 k-points): from 7 s (bands at 10 k-points) to 43 s (bands at 58 k-points) on 16 vCPUs, summing to 82 s.", "r²SCAN+SOC single point with band energies (68 atoms, 18 k-points, with a search for the band edges over many further k-points): 41 s on 16 vCPUs (Intel Xeon).", "Together these used 41 vCPU-minutes."]}}